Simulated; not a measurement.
{"formula": "AgHg2BS4", "space_group": "Pmn2_1", "property": "Raman spectrum", "method": {"name": "harmonic modes at Γ, from force constants, Born charges and Raman tensors by perturbation theory in r²SCAN, with Placzek's formula for a powder's areas at 532 nm and 300 K, off resonance", "program": "The DFT code, with our own scripts for the modes, their symmetries and their areas", "known_error": "In our tests on 40 insulators, half of 110 measured Raman lines were met within 1.4%, and nine in ten within 7%; the line of largest area was the one that is measured strongest in 8 of 10 crystals (whose spectra we took from memory), and no efficiency was set against a measured one."}, "notes": ["Strongest means of largest area. Widths aren't calculated, and a narrow line may stand taller.", "Only a few kinds of bond are examined in naming a mode's motion, so it may also stretch others.", "Stability away from Γ wasn't calculated.", "The values leave out spin–orbit coupling.", "The remaining notes are on the crystal's structure and ground state.", "r²SCAN puts Cu's and Ag's filled d levels too high, so such a compound's gap is typically 0.6 to 1.1 eV too narrow, and can close."], "caution": "Some of these results are doubtful; see the notes after them.", "values": {"lines_allowed_by_symmetry": 45, "strongest_line_cm-1": 266, "strongest_line_percent_of_area": 16, "strongest_line_efficiency_1e-9_per_cm_per_sr": 2700, "total_efficiency_1e-9_per_cm_per_sr": 17000, "lines": [{"frequency_cm-1": 19, "symmetry": "A2", "area_percent_of_strongest": null, "kinetic_energy_and_motion": "Hg 87%"}, {"frequency_cm-1": 24, "symmetry": "B1", "area_percent_of_strongest": null, "kinetic_energy_and_motion": "Ag 50%, Hg 38%"}, {"frequency_cm-1": 28, "symmetry": "A2", "area_percent_of_strongest": null, "kinetic_energy_and_motion": "Hg 75%, Ag 18%"}, {"frequency_cm-1": 30, "symmetry": "A1", "area_percent_of_strongest": null, "kinetic_energy_and_motion": "Hg 79%, Ag 16%"}, {"frequency_cm-1": 38, "symmetry": "A2", "area_percent_of_strongest": null, "kinetic_energy_and_motion": "Hg 59%, Ag 32%"}, {"frequency_cm-1": 40, "symmetry": "B1", "area_percent_of_strongest": null, "kinetic_energy_and_motion": "Hg 93%"}, {"frequency_cm-1": 40, "symmetry": "B2", "area_percent_of_strongest": null, "kinetic_energy_and_motion": "Ag 50%, Hg 43%"}, {"frequency_cm-1": 46, "symmetry": "A1", "area_percent_of_strongest": null, "kinetic_energy_and_motion": "Ag 55%, Hg 36%"}, {"frequency_cm-1": 56, "symmetry": "B1", "area_percent_of_strongest": 46, "kinetic_energy_and_motion": "Hg 88%"}, {"frequency_cm-1": 58, "symmetry": "B2", "area_percent_of_strongest": 19, "kinetic_energy_and_motion": "Hg 83%"}, {"frequency_cm-1": 59, "symmetry": "A1", "area_percent_of_strongest": 49, "kinetic_energy_and_motion": "Hg 53%, Ag 42%"}, {"frequency_cm-1": 61, "symmetry": "A2", "area_percent_of_strongest": 8, "kinetic_energy_and_motion": "Hg 67%, Ag 27%"}, {"frequency_cm-1": 67, "symmetry": "B2", "area_percent_of_strongest": 3, "kinetic_energy_and_motion": "Ag 75%, Hg 16%"}, {"frequency_cm-1": 76, "symmetry": "A1", "area_percent_of_strongest": 5, "kinetic_energy_and_motion": "Ag 53%, Hg 43%"}, {"frequency_cm-1": 83, "symmetry": "B2", "area_percent_of_strongest": 2, "kinetic_energy_and_motion": "Hg 68%, Ag 30%"}, {"frequency_cm-1": 124, "symmetry": "B1", "area_percent_of_strongest": 30, "kinetic_energy_and_motion": "S 61%, Ag 24%; shifts BS₄ groups"}, {"frequency_cm-1": 136, "symmetry": "B2", "area_percent_of_strongest": 19, "kinetic_energy_and_motion": "S 72%; shifts BS₄ groups"}, {"frequency_cm-1": 161, "symmetry": "A1", "area_percent_of_strongest": 19, "kinetic_energy_and_motion": "S 71%; shifts BS₄ groups"}, {"frequency_cm-1": 168, "symmetry": "A2", "area_percent_of_strongest": 20, "kinetic_energy_and_motion": "S 79%; shifts BS₄ groups"}, {"frequency_cm-1": 190, "symmetry": "A1", "area_percent_of_strongest": 41, "kinetic_energy_and_motion": "S 90%; turns BS₄ groups"}, {"frequency_cm-1": 202, "symmetry": "A1", "area_percent_of_strongest": 5, "kinetic_energy_and_motion": "S 82%; shifts BS₄ groups"}, {"frequency_cm-1": 214, "symmetry": "A2", "area_percent_of_strongest": "<1", "kinetic_energy_and_motion": "S 95%; turns BS₄ groups"}, {"frequency_cm-1": 216, "symmetry": "B2", "area_percent_of_strongest": "<1", "kinetic_energy_and_motion": "S 90%; stretches Hg–S"}, {"frequency_cm-1": 220, "symmetry": "B1", "area_percent_of_strongest": 1, "kinetic_energy_and_motion": "S 93%; turns BS₄ groups"}, {"frequency_cm-1": 222, "symmetry": "B2", "area_percent_of_strongest": 1, "kinetic_energy_and_motion": "S 83%; stretches Ag–S and Hg–S"}, {"frequency_cm-1": 230, "symmetry": "A2", "area_percent_of_strongest": "<1", "kinetic_energy_and_motion": "S 95%; turns BS₄ groups"}, {"frequency_cm-1": 263, "symmetry": "B1", "area_percent_of_strongest": "<1", "kinetic_energy_and_motion": "S 100%; turns BS₄ groups"}, {"frequency_cm-1": 266, "symmetry": "A1", "area_percent_of_strongest": 100, "kinetic_energy_and_motion": "S 98%; bends BS₄ groups"}, {"frequency_cm-1": 268, "symmetry": "B2", "area_percent_of_strongest": "<1", "kinetic_energy_and_motion": "S 95%; bends BS₄ groups"}, {"frequency_cm-1": 305, "symmetry": "B2", "area_percent_of_strongest": 1, "kinetic_energy_and_motion": "S 94%; bends BS₄ groups"}, {"frequency_cm-1": 306, "symmetry": "A1", "area_percent_of_strongest": 17, "kinetic_energy_and_motion": "S 94%; bends BS₄ groups"}, {"frequency_cm-1": 306, "symmetry": "A2", "area_percent_of_strongest": "<1", "kinetic_energy_and_motion": "S 97%; bends BS₄ groups"}, {"frequency_cm-1": 309, "symmetry": "B1", "area_percent_of_strongest": 2, "kinetic_energy_and_motion": "S 96%; bends BS₄ groups"}, {"frequency_cm-1": 329, "symmetry": "B1", "area_percent_of_strongest": 21, "kinetic_energy_and_motion": "S 95%; bends BS₄ groups"}, {"frequency_cm-1": 329, "symmetry": "A2", "area_percent_of_strongest": 18, "kinetic_energy_and_motion": "S 96%; bends BS₄ groups"}, {"frequency_cm-1": 335, "symmetry": "B2", "area_percent_of_strongest": "<1", "kinetic_energy_and_motion": "S 98%; bends BS₄ groups"}, {"frequency_cm-1": 346, "symmetry": "A1", "area_percent_of_strongest": 30, "kinetic_energy_and_motion": "S 95%; bends BS₄ groups"}, {"frequency_cm-1": 396, "symmetry": "A1", "area_percent_of_strongest": 72, "kinetic_energy_and_motion": "S 100%; stretches B–S symmetrically"}, {"frequency_cm-1": 398, "symmetry": "B2", "area_percent_of_strongest": 1, "kinetic_energy_and_motion": "S 99%; stretches B–S symmetrically"}, {"frequency_cm-1": 579, "symmetry": "A1", "area_percent_of_strongest": 17, "kinetic_energy_and_motion": "B 87%; stretches B–S antisymmetrically"}, {"frequency_cm-1": 592, "symmetry": "B2", "area_percent_of_strongest": 6, "kinetic_energy_and_motion": "B 87%; stretches B–S antisymmetrically"}, {"frequency_cm-1": 593, "symmetry": "A1", "area_percent_of_strongest": 18, "kinetic_energy_and_motion": "B 87%; stretches B–S antisymmetrically"}, {"frequency_cm-1": 596, "symmetry": "B1", "area_percent_of_strongest": 5, "kinetic_energy_and_motion": "B 87%; stretches B–S antisymmetrically"}, {"frequency_cm-1": 607, "symmetry": "A2", "area_percent_of_strongest": 24, "kinetic_energy_and_motion": "B 85%; stretches B–S antisymmetrically"}, {"frequency_cm-1": 623, "symmetry": "B2", "area_percent_of_strongest": 3, "kinetic_energy_and_motion": "B 88%; stretches B–S antisymmetrically"}], "optical_modes_by_where_symmetry_allows_them": {"Raman": "10A2", "Raman and infrared": "13A1 + 9B1 + 13B2"}, "mean_electronic_permittivity": 8.05}, "structure": {"cell": {"a": 7.796, "b": 6.621, "c": 6.456}, "sites": [["Ag", "2a", 0, 0.148, 0], ["Hg", "4b", 0.2432, 0.2992, 0.4694], ["B", "2a", 0, 0.8108, 0.4944], ["S", "2a", 0, 0.0816, 0.6084], ["S", "2a", 0, 0.8099, 0.1947], ["S", "4b", 0.2088, 0.6784, 0.5848]], "relaxed_in": "r²SCAN", "starting_structure": "a calculated one from the Alexandria database"}, "ground_state": {"method": "r²SCAN", "program": "dft", "energy_above_hull_meV_per_atom": 29, "magnetic_order": "none"}, "notes_on_the_results": {"notes": ["Its lines under 50 cm⁻¹ aren't counted among the strongest, in the shares or in the efficiencies. They lie close to the laser's own line, and their areas go nearly as the inverse square of an unsure frequency. As calculated, and in percent of the strongest line above 50 cm⁻¹, those areas are under 1 at 19, 59 at 24, 90 at 28, 100 at 30, under 1 at 38, 29 at 40, 19 at 40 and 5 at 46 cm⁻¹.", "The line at 396 cm⁻¹ is 72% as strong as the strongest, so the calculation's error could make them change places.", "In the vibration at 266 cm⁻¹, with the largest move of an atom taken as 0.1 Å, the first-order changes of length include 0.00 to +0.06 Å for Hg–S (2.52 to 2.63 Å long, and changing most at 2.54) and −0.08 to +0.03 Å for Ag–S (2.57 to 2.60 Å long, and changing most at 2.57).", "For the three strongest lines above 50 cm⁻¹, the sites with at least 15% of the kinetic energy are: S3 (57%) and S1 (38%) in the A1 line at 266 cm⁻¹; S3 (48%), S2 (29%) and S1 (23%) in the A1 line at 396 cm⁻¹; Hg (53%) and Ag (42%) in the A1 line at 59 cm⁻¹. An element's sites are numbered in the structure's order.", "With a least direct gap of only 0.99 eV in r²SCAN, the Raman strengths are rough, and in our test a gap of 1.2 eV gave ZnO the wrong strongest line. They grow fast as a gap narrows, so any error in the gap shows in them, and a laser of 2.33 eV that is near the real gap, or above it, gives other strengths, by resonance.", "The lowest frequency is too near zero to tell whether the crystal would distort, since for such a vibration a real one under 20 cm⁻¹ can't be told from an imaginary one.", "Polar modes are given at their transverse frequencies, with only the Raman area that is scattered within about 15 cm⁻¹ of those. Their longitudinal and oblique waves scatter at other frequencies, up to 632 cm⁻¹, and are left out of the lines, the total and the shares."]}, "run_times": {"this_property": ["r²SCAN DFPT Γ-point phonons, permittivity and Born charges with their ground state (16 atoms, 72 k-points, 294-point k-mesh for the density and further k-points of its own for the field's response): 2.9 min on 16 vCPUs (AMD EPYC).", "r²SCAN DFPT Γ-point phonons with their ground state (16 atoms, 256 k-points): 3.3 min on 16 vCPUs (AMD EPYC).", "r²SCAN DFPT Raman tensors and χ⁽²⁾ with their ground state (16 atoms, 48 k-points, 504-point k-mesh for the density and further k-points of its own for the field's response): 16 min on 16 vCPUs (Intel Xeon).", "Together these used 6.0 vCPU-hours."]}}